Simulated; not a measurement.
{"material": "amorphous SiO₂/largely crystalline HfO₂ with an oxide layer of 75% Ti and 25% V", "family": "dipole layers between amorphous silica and largely crystalline hafnia", "design": {"dopant": "V", "codopant": "Ti", "share": 75}, "added_cations_1e14_per_cm2": {"Ti": 5.44, "V": 1.81}, "method": "Learned potentials made this structure. NEP89 quenched the two films, and PET-MAD relaxed them, and then, with every mass set to 25 u, melted the middle of the stack at 5000 K, held it at 3200 K for 4.5 ps, cooled it to 1400 K in 9 ps and then to 100 K, and relaxed it. r²SCAN at 500 eV (PAW, Γ point, dipole correction) then relaxed it for up to 12 steps, towards 0.12 eV/Å. Atoms tagged 0 stayed where the potentials put them, and those tagged 2 moved as one body. The undoped stacks' and crystalline oxides' values were calculated beforehand in the DFT code, with the same PAW files. A threshold shift is the vacuum step of a blank, which is the same stack with a layer of HfO₂, less this stack's.", "check_against_measurements": "This method missed its check: for six elements, differences between mean shifts were 0.32 V off, where 0.25 was allowed and predicting no change gives 0.44. That supports a large change's direction, and not its size. The other quantities are unchecked. Measured with Ti alone, in other stacks: about +0.25 V for 1 nm of its oxide (Maeng et al., Applied Physics Letters 96, 082905, 2010). No measured shift was compared for V.", "limits": "There is no silicon channel, gate metal or fixed charge, and the layer was put at the interface by hand. The potentials have no explicit long-range electrostatics. PET-MAD's energies favour large dipoles more than r²SCAN's do, so it probably exaggerates differences between layers. The slab's free faces can set its gap. The melt's height is fixed by an assumed volume for each oxide, which the added thickness mostly repeats.", "note": "This is one small glass. Its step scatters from glass to glass by 0.6 to 1.2 V, depending on the layer, so only the mean of many is a prediction. A state's shares are as the DFT code divides it among the atoms, and another division would give other shares.", "zero_of_the_shifts": "The blank only adds HfO₂ to HfO₂, which should shift nothing, yet its vacuum step lies 0.26 ± 0.05 V from that of the stack with no layer, for an unknown cause. So the zero of these shifts is unsure by about that much, and those from the blank were mostly more negative than the measured ones. This layer's mean shift is negative from the blank and positive from the stack with no layer, so the calculation doesn't show which way it moves a threshold.", "threshold_shift_of_all_cells_V": {"mean": -0.18, "standard_error": 0.066, "cells": 126, "mean_from_the_stack_with_no_layer": 0.095}, "r2SCAN": {"vacuum_step_hafnia_less_silica_eV": -0.734, "slab_gap_eV": 1.801, "highest_filled_state_shares": {"O": 0.92, "Si": 0.0, "Hf": 0.06, "Ti": 0.01, "V": 0.0}, "lowest_empty_state_shares": {"O": 0.24, "Si": 0.0, "Hf": 0.01, "Ti": 0.12, "V": 0.63}, "threshold_shift_V": -0.837, "largest_force_left_eV_per_angstrom": 0.082, "dopants": {"Ti": {"effective_coordination_number": 4.15, "oxygen_bond_angstrom": 1.864, "share_of_its_oxygens_on_Si": 0.09, "share_of_its_oxygens_on_Hf": 0.59}, "V": {"effective_coordination_number": 3.74, "oxygen_bond_angstrom": 1.729, "share_of_its_oxygens_on_Si": 0.0, "share_of_its_oxygens_on_Hf": 0.44}}, "Si_O_Si_bridges": 47, "oxygens_on_one_Si": 2, "O_O_bonds": 0}, "structure_from_the_learned_potentials": {"cell_angstrom": [10.5, 10.5, 29.0], "elements": "O Si Si O O Si Si O O Si O O O O O O Si Si O O O O O Si O O O O O Si O O Si Si Si O O O O O Si O Si O O Si O Si O O O O O O Si Si Si O Si O Si O O O O O Si Si Si O O O O O O O Hf O O Hf Hf O Hf O Hf O O Hf O O O Hf O O Hf O Hf O O Hf O O O O Hf O O O Hf Hf O O O Hf O Hf O Hf O O O Hf O Hf O Hf O O O Hf O O Hf O O Hf O Hf O O O Hf O O O O O O Ti O O O O O V Ti Ti O O Ti V O O Ti Ti O O O O", "tags": "0111011010010010000011001111000001011000110100110100011000110100110110001221211212112121121222211112112222122112222121112112211212111221221121221111111111111111111111111", "positions_angstrom": [[3.617, 1.126, 7.284], [0.253, 0.721, 11.4], [7.902, 0.658, 11.748], [7.962, 0.769, 10.122], [2.63, 7.328, 5.457], [6.96, 5.609, 11.46], [3.196, 1.279, 11.366], [6.095, 4.151, 5.694], [7.0, 6.884, 12.488], [1.507, 3.139, 6.08], [9.418, 0.23, 5.911], [2.02, 8.424, 9.829], [2.141, 4.634, 5.841], [0.182, 6.115, 5.903], [6.079, 2.851, 10.052], [10.441, 2.784, 5.748], [6.279, 2.517, 5.885], [1.749, 6.162, 6.233], [7.219, 9.412, 6.763], [8.988, 1.961, 7.834], [3.712, 10.332, 11.941], [9.414, 1.057, 12.283], [2.459, 2.173, 5.183], [8.832, 9.543, 6.864], [6.328, 4.29, 12.164], [4.627, 8.09, 11.165], [8.475, 7.921, 10.622], [2.148, 8.206, 12.357], [9.32, 8.074, 6.468], [2.61, 7.685, 8.553], [4.846, 8.746, 6.224], [6.202, 2.205, 7.484], [6.778, 5.261, 6.685], [8.023, 8.136, 12.195], [9.443, 6.507, 6.839], [10.498, 1.259, 9.891], [6.788, 1.685, 12.29], [1.699, 2.822, 7.675], [9.465, 6.393, 8.471], [7.808, 2.2, 5.433], [1.089, 8.236, 11.115], [5.983, 6.085, 10.27], [3.26, 8.761, 6.001], [0.246, 6.872, 10.839], [5.09, 1.649, 5.168], [9.194, 1.832, 6.209], [3.041, 1.496, 9.758], [3.734, 8.738, 12.355], [9.324, 9.931, 8.362], [8.46, 5.374, 10.794], [3.969, 6.852, 8.867], [2.619, 8.9, 7.478], [6.53, 4.688, 8.185], [0.252, 9.588, 11.363], [5.823, 2.819, 11.649], [3.077, 2.262, 8.311], [6.088, 8.315, 7.13], [6.265, 6.781, 6.64], [9.298, 6.603, 10.09], [1.642, 1.404, 11.902], [3.602, 1.123, 5.653], [4.255, 2.407, 11.906], [8.343, 5.433, 6.34], [1.749, 6.509, 7.841], [7.475, 9.661, 12.242], [9.131, 7.923, 13.361], [5.746, 3.326, 8.562], [9.168, 0.892, 9.04], [5.175, 7.383, 9.808], [5.972, 8.356, 8.763], [3.092, 10.142, 5.15], [4.138, 3.494, 8.411], [4.045, 8.29, 13.9], [0.293, 7.993, 21.826], [0.342, 9.744, 23.781], [1.422, 9.787, 20.075], [1.707, 9.742, 22.306], [9.145, 8.121, 18.232], [0.635, 10.477, 17.682], [6.956, 2.736, 22.324], [0.031, 8.045, 19.71], [5.545, 0.991, 21.836], [7.919, 2.777, 18.5], [10.472, 9.01, 15.502], [9.548, 4.487, 23.416], [3.504, 6.647, 16.821], [8.4, 9.74, 23.846], [0.323, 4.292, 19.584], [2.547, 2.11, 16.113], [8.068, 4.486, 22.038], [9.568, 6.123, 19.721], [6.956, 6.237, 22.324], [3.143, 9.741, 23.84], [8.402, 6.24, 23.846], [1.707, 2.742, 22.303], [6.342, 9.75, 20.08], [5.478, 7.832, 19.737], [6.86, 4.612, 18.306], [9.291, 9.907, 19.912], [6.959, 9.738, 22.32], [9.059, 1.135, 18.013], [3.758, 8.426, 19.006], [5.586, 2.736, 23.797], [5.541, 4.485, 21.838], [1.706, 6.243, 22.306], [2.822, 7.993, 22.022], [9.36, 2.787, 19.953], [8.071, 7.988, 22.033], [9.546, 7.989, 23.416], [5.455, 4.502, 19.735], [6.778, 6.247, 20.209], [5.542, 7.982, 21.837], [8.401, 2.736, 23.85], [9.548, 0.989, 23.415], [5.587, 6.234, 23.797], [2.427, 9.629, 18.156], [0.291, 4.491, 21.825], [5.238, 1.167, 19.722], [4.254, 6.075, 19.586], [5.677, 5.64, 15.465], [0.343, 2.742, 23.782], [2.756, 2.775, 18.088], [8.833, 6.242, 16.238], [4.289, 4.49, 23.418], [5.586, 9.738, 23.787], [9.417, 4.167, 15.918], [1.526, 6.349, 20.206], [2.825, 0.99, 22.02], [6.67, 2.745, 20.188], [4.29, 7.989, 23.418], [2.087, 4.733, 18.404], [1.078, 4.489, 16.011], [0.1, 1.101, 19.56], [2.82, 4.494, 22.022], [0.342, 6.24, 23.783], [7.858, 9.771, 18.452], [0.296, 0.996, 21.824], [4.291, 0.989, 23.417], [4.605, 3.664, 17.248], [0.774, 2.542, 18.127], [8.073, 0.988, 22.03], [8.171, 6.322, 18.304], [3.144, 2.741, 23.833], [3.144, 6.243, 23.838], [1.544, 2.688, 20.274], [3.536, 0.795, 18.581], [7.59, 3.336, 16.228], [5.296, 3.073, 14.762], [9.806, 7.26, 14.913], [9.394, 4.359, 17.915], [2.744, 9.228, 16.181], [1.53, 0.236, 14.27], [1.475, 3.549, 13.648], [8.254, 9.986, 16.416], [5.783, 3.922, 15.999], [1.436, 1.995, 14.796], [4.178, 6.67, 15.214], [10.153, 2.039, 15.479], [1.36, 7.79, 18.172], [2.662, 6.485, 18.618], [1.382, 5.053, 14.484], [6.571, 1.11, 18.27], [3.096, 5.521, 14.331], [1.747, 8.987, 14.793], [9.817, 0.27, 16.371], [10.002, 5.292, 14.243], [4.178, 2.943, 19.695], [1.134, 7.066, 14.622], [6.7, 7.926, 18.17]]}, "structure_after_r2SCAN": {"cell_angstrom": [10.5, 10.5, 29.0], "elements": "O Si Si O O Si Si O O Si O O O O O O Si Si O O O O O Si O O O O O Si O O Si Si Si O O O O O Si O Si O O Si O Si O O O O O O Si Si Si O Si O Si O O O O O Si Si Si O O O O O O O Hf O O Hf Hf O Hf O Hf O O Hf O O O Hf O O Hf O Hf O O Hf O O O O Hf O O O Hf Hf O O O Hf O Hf O Hf O O O Hf O Hf O Hf O O O Hf O O Hf O O Hf O Hf O O O Hf O O O O O O Ti O O O O O V Ti Ti O O Ti V O O Ti Ti O O O O", "tags": "0111011010010010000011001111000001011000110100110100011000110100110110001221211212112121121222211112112222122112222121112112211212111221221121221111111111111111111111111", "positions_angstrom": [[3.617, 1.126, 7.284], [0.272, 0.797, 11.382], [7.927, 0.709, 11.752], [7.977, 0.8, 10.124], [2.63, 7.328, 5.457], [7.005, 5.666, 11.475], [3.202, 1.383, 11.35], [6.095, 4.151, 5.694], [7.094, 6.952, 12.493], [1.507, 3.139, 6.08], [9.418, 0.23, 5.911], [2.028, 8.463, 9.8], [2.141, 4.634, 5.841], [0.182, 6.115, 5.903], [6.093, 2.881, 10.054], [10.441, 2.784, 5.748], [6.279, 2.517, 5.885], [1.749, 6.162, 6.233], [7.219, 9.412, 6.763], [8.988, 1.961, 7.834], [3.74, 10.43, 11.839], [9.438, 1.122, 12.272], [2.459, 2.173, 5.183], [8.832, 9.543, 6.864], [6.374, 4.341, 12.164], [4.672, 8.148, 11.128], [8.504, 7.973, 10.574], [2.213, 8.294, 12.296], [9.32, 8.074, 6.468], [2.61, 7.685, 8.553], [4.846, 8.746, 6.224], [6.202, 2.205, 7.484], [6.778, 5.261, 6.685], [8.116, 8.202, 12.164], [9.443, 6.507, 6.839], [10.512, 1.296, 9.862], [6.805, 1.732, 12.287], [1.699, 2.822, 7.675], [9.465, 6.393, 8.471], [7.808, 2.2, 5.433], [1.11, 8.304, 11.097], [6.0, 6.113, 10.294], [3.26, 8.761, 6.001], [0.276, 6.931, 10.824], [5.09, 1.649, 5.168], [9.194, 1.832, 6.209], [3.043, 1.529, 9.748], [3.774, 8.859, 12.254], [9.324, 9.931, 8.362], [8.493, 5.424, 10.8], [3.969, 6.852, 8.867], [2.619, 8.9, 7.478], [6.53, 4.688, 8.185], [0.296, 9.667, 11.335], [5.848, 2.878, 11.654], [3.077, 2.262, 8.311], [6.088, 8.315, 7.13], [6.265, 6.781, 6.64], [9.33, 6.643, 10.084], [1.649, 1.502, 11.87], [3.602, 1.123, 5.653], [4.27, 2.493, 11.905], [8.343, 5.433, 6.34], [1.749, 6.509, 7.841], [7.519, 9.708, 12.242], [9.323, 8.044, 13.227], [5.746, 3.326, 8.562], [9.177, 0.897, 9.04], [5.184, 7.387, 9.797], [5.972, 8.356, 8.763], [3.092, 10.142, 5.15], [4.138, 3.494, 8.411], [4.126, 8.561, 13.813], [0.65, 8.417, 21.608], [0.698, 10.169, 23.562], [1.768, 10.204, 19.868], [2.064, 10.167, 22.088], [9.472, 8.508, 18.014], [0.962, 10.823, 17.463], [7.313, 3.16, 22.106], [0.362, 8.451, 19.496], [5.902, 1.415, 21.618], [8.289, 3.149, 18.306], [10.746, 9.323, 15.3], [9.905, 4.911, 23.198], [3.762, 6.931, 16.611], [8.757, 10.164, 23.628], [0.645, 4.687, 19.381], [2.961, 2.431, 16.061], [8.424, 4.91, 21.819], [9.92, 6.52, 19.498], [7.313, 6.661, 22.106], [3.5, 10.165, 23.622], [8.759, 6.664, 23.628], [2.064, 3.166, 22.085], [6.69, 10.151, 19.858], [5.817, 8.228, 19.519], [7.225, 5.002, 18.06], [9.625, 10.293, 19.7], [7.316, 10.162, 22.101], [9.406, 1.509, 17.815], [4.088, 8.783, 18.769], [5.943, 3.16, 23.578], [5.897, 4.91, 21.62], [2.063, 6.667, 22.087], [3.179, 8.417, 21.804], [9.713, 3.172, 19.777], [8.427, 8.412, 21.814], [9.903, 8.413, 23.198], [5.783, 4.884, 19.482], [7.134, 6.652, 19.97], [5.899, 8.406, 21.619], [8.758, 3.16, 23.631], [9.905, 1.414, 23.196], [5.944, 6.659, 23.578], [2.78, 10.056, 17.994], [0.647, 4.916, 21.606], [5.606, 1.572, 19.531], [4.605, 6.472, 19.379], [6.004, 5.946, 15.335], [0.7, 3.166, 23.563], [3.092, 3.179, 18.015], [9.184, 6.554, 16.053], [4.646, 4.914, 23.2], [5.942, 10.163, 23.569], [9.769, 4.445, 15.737], [1.872, 6.787, 20.003], [3.181, 1.415, 21.802], [7.033, 3.164, 19.965], [4.646, 8.413, 23.2], [2.392, 5.128, 18.235], [1.451, 4.702, 15.826], [0.434, 1.49, 19.36], [3.177, 4.919, 21.804], [0.699, 6.664, 23.564], [8.191, 10.165, 18.233], [0.652, 1.42, 21.606], [4.647, 1.413, 23.198], [4.961, 4.115, 17.26], [1.11, 2.893, 17.937], [8.43, 1.413, 21.811], [8.492, 6.718, 18.115], [3.5, 3.166, 23.614], [3.5, 6.667, 23.619], [1.913, 3.099, 20.05], [3.901, 1.186, 18.449], [7.938, 3.665, 16.05], [5.55, 3.371, 14.804], [10.136, 7.576, 14.804], [9.764, 4.704, 17.719], [3.122, 9.556, 16.063], [1.847, 0.565, 14.291], [1.911, 3.786, 13.491], [8.567, 10.389, 16.204], [6.13, 4.28, 15.954], [1.831, 2.34, 14.757], [4.462, 6.926, 15.032], [10.493, 2.401, 15.324], [1.695, 8.204, 17.976], [2.988, 6.898, 18.438], [1.71, 5.3, 14.302], [6.915, 1.518, 18.056], [3.422, 5.82, 14.074], [2.096, 9.274, 14.727], [10.158, 0.618, 16.152], [10.388, 5.514, 14.048], [4.524, 3.325, 19.611], [1.459, 7.33, 14.645], [7.025, 8.318, 17.945]]}, "run_times": ["melt and quench of 2 cells with the learned potential PET-MAD, 64 runs (169 atoms): 1,965 to 6,290 s each on 4 vCPUs (AMD EPYC, Intel Xeon).", "r²SCAN relaxation, 128 runs (169 atoms): 113 to 1,026 s each on 16 vCPUs (AMD EPYC, Intel Xeon).", "HSE06 single point, 4 runs (169 atoms): 698 to 1,092 s each on 16 vCPUs (AMD EPYC, Intel Xeon)."]}